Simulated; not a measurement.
{"formula": "Zr3SbN", "space_group": "Cmcm", "property": "orbital make-up of the electronic states", "method": {"name": "r²SCAN, with Löwdin's projections of the states", "program": "our DFT code", "known_error": "In our tests on 61 crystals, our DFT code and VASP agreed within 0.05 eV on a centre and 1 point on a share nine times in ten, but another choice of orbitals often changes a share by 10 to 60% of itself, and typically moves a centre by 0.1 eV, or by 0.3 for an early metal's d and 0.7 for a metal's p."}, "notes": ["Our DFT code projects the states on free atoms' orbitals, made orthogonal by Löwdin's method, and our own script averages over energy, so counts and shares are approximate.", "A shell's centre is the mean energy of the middle 80% of its filled states, over all its element's atoms, and its marks are the means around their 10% and 90% points. Its count includes its share of the bonds, so a formally empty shell has one too.", "What a shell has below the lowest energy that is counted, as in the 2s bands of N, O and F, is left out, so its count can be short.", "Energies are from the Fermi level, and states are counted down to −12 eV, or −17 for Sb 5s. A shell may have gaps between its marks, so its centre is a mean and needn't be a level. Weight in a distant band can pull a mark far out, and the centre too.", "Densities of states are of both spins, and are converged to about 5%, except beside narrow peaks and in dips. Those at the Fermi level are averaged over about 0.1 eV, so beside a steep edge they take in its tail.", "The rest of the states lies in shells that aren't named, such as most elements' outer s, or in no orbital, as between the atoms. Most metals' empty p shells aren't projected on, so their neighbours' counts and shares take in part of that weight.", "These states are calculated without spin–orbit coupling, which would split Sb 5p."], "structure": {"cell": {"a": 3.566, "b": 11.612, "c": 8.803}, "sites": [["Zr", "4c", 0, 0.0471, 0.25], ["Zr", "8f", 0, 0.3752, 0.0472], ["Sb", "4c", 0, 0.746, 0.25], ["N", "4a", 0, 0, 0]], "relaxed_in": "r²SCAN", "starting_structure": "a calculated one from the Alexandria database"}, "values": {"filled_shells": {"Zr 4d": {"electrons_per_atom": 3.0, "centre_eV": -2.53, "lower_mark_eV": -5.9, "upper_mark_eV": -0.5}, "Sb 5s": {"electrons_per_atom": 1.4, "centre_eV": -10.64, "lower_mark_eV": -11.3, "upper_mark_eV": -8.4}, "Sb 5p": {"electrons_per_atom": 3.6, "centre_eV": -3.96, "lower_mark_eV": -5.7, "upper_mark_eV": -2.0}, "N 2p": {"electrons_per_atom": 4.1, "centre_eV": -4.99, "lower_mark_eV": -6.0, "upper_mark_eV": -3.8}}, "states_at_the_fermi_level_per_eV_per_atom": 0.4, "mean_states_per_eV_per_atom_in_ranges_from_the_fermi_level": {"−1.5 to 0 eV": 0.53, "−0.3 to 0 eV": 0.36, "0 to 0.3 eV": 0.5, "0 to 1.5 eV": 0.61}, "shares_at_the_fermi_level_percent": {"Zr 4d": 84, "Sb 5p": 6, "N 2p": 3, "the rest": 7}, "states_at_the_fermi_level_per_eV_per_atom_of_its_element": {"Zr 4d": 0.56, "Sb 5s": 0.009, "Sb 5p": 0.12, "N 2p": 0.056}}, "ground_state": {"method": "r²SCAN", "program": "our DFT code", "energy_above_hull_meV_per_atom": 5, "magnetic_order": "none"}, "notes_on_the_results": {"notes": ["Within 1.5 eV of the Fermi level the density of states, per eV and atom and averaged over about 0.1 eV, is highest (0.93) at −1.40 eV. It stays above half of that from −2.03 to −0.53 eV, which reaches beyond those 1.5 eV. Within 1.5 eV of the Fermi level it is lowest (0.36) at −0.20 eV."]}, "run_times": {"this_property": ["Our DFT code, r²SCAN single point with density of states (10 atoms, 400 k-points, 2,888-point k-mesh for the density of states): 39 s on 16 vCPUs (AMD EPYC)."]}}